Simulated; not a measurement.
{"formula": "BaCrThN4", "space_group": "P2_1/m", "property": "band gap", "method": {"name": "HSE06, without phonons or spin–orbit coupling, but for the values that name the coupling", "program": "dft", "known_error": "In our tests on eight compounds of Cr, Fe, Co or Ni without moments, HSE06's gap was always wider than the measured one, by 0.5 to 2.3 eV, about as much as it lay above plain r²SCAN's."}, "notes": ["HSE06's band edges were sought on its k-mesh, at points where the ground state's bands lie at or near their edges, and where its own levels pointed to a narrower gap. So a place that symmetry doesn't fix is usually taken from those bands, and is only rough.", "The change that spin–orbit coupling makes to the gap is from HSE06 made self-consistent with it.", "Coordinates of k are in the reciprocal axes of the conventional cell."], "structure": {"cell": {"a": 5.927, "b": 5.608, "c": 7.482, "beta": 106.68}, "sites": [["Ba", "2e", 0.2208, 0.25, 0.425], ["Cr", "2e", 0.7283, 0.25, 0.8245], ["Th", "2e", 0.2674, 0.25, 0.9429], ["N", "2e", 0.9105, 0.25, 0.0471], ["N", "2e", 0.9141, 0.25, 0.6827], ["N", "4f", 0.4583, 0.5088, 0.2022]], "relaxed_in": "r²SCAN", "starting_structure": "a calculated one from the Alexandria database"}, "values": {"band_gap_eV": 2.69, "gap_type": "indirect", "valence_top_at": "near k = (0.04, 0.36, −0.04)", "conduction_bottom_at": "near k = (0.25, 0, −0.05)", "least_direct_gap_eV": 2.93, "least_direct_gap_at": "near k = (0, 0.39, 0)", "band_gap_with_spin_orbit_eV": 2.67, "least_direct_gap_with_spin_orbit_eV": 2.91}, "ground_state": {"method": "r²SCAN", "program": "dft", "energy_above_hull_meV_per_atom": 6, "band_gap_eV": 1.95, "band_gap_with_spin_orbit_eV": 1.93, "magnetic_order": "none"}, "run_times": {"this_property": ["HSE06 single point with band energies, 2 runs (14 atoms): 27 s (18 k-points, bands at 3 k-points) and 31 s (40 k-points, bands at 9 k-points) on 16 vCPUs (Intel Xeon).", "HSE06+SOC single point with band energies (14 atoms, 18 k-points, bands at 3 k-points): 2.1 min on 16 vCPUs (Intel Xeon).", "Together these used 50 vCPU-minutes."]}}